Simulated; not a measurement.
{"formula": "CsPbI3", "space_group": "Pnma", "property": "relaxed structure and ground state", "method": {"name": "rVV10", "program": "VASP 6.6.1", "in_general": "The crystal is relaxed with density functional theory in VASP, a plane-wave PAW code, using rVV10, a nonlocal van der Waals functional, with spin. DFT starts from a learned potential's guess (PET-MAD or PET-OMat) where that lies near the starting structure, and from the starting structure too where the guess goes far. A few collinear magnetic orders are tried wherever a moment survives, and the relaxation keeps the starting symmetry unless such an order lowers it. All this is at 0 K, for perfectly ordered crystals, without zero-point energy, spin–orbit coupling or a Hubbard U. VASP gives the energies, forces and stresses, and our own optimiser moves the atoms and the cell, with the stress corrected for the finite cutoff.", "caveats": ["Spin–orbit coupling, which is left out, may narrow this gap. In our tests on 186 insulators with lead, pooled over methods from PBE and r²SCAN to hybrids and G₀W₀, it took 0.3 eV off the gap in the median, and up to 1.4.", "Two forms have this group. This is the yellow one, and the black perovskite is calculated apart."]}, "structure": {"cell": {"a": 10.473, "b": 4.838, "c": 17.782}, "sites": [["Cs", "4c", 0.0836, 0.25, 0.1719], ["Pb", "4c", 0.3383, 0.25, 0.9384], ["I", "4c", 0.1969, 0.25, 0.7831], ["I", "4c", 0.342, 0.25, 0.5033], ["I", "4c", 0.4651, 0.25, 0.1154]], "relaxed_in": "rVV10", "starting_structure": "a measured one from the Crystallography Open Database", "before_relaxation": {"space_group": "Pnma", "cell": {"a": 10.45, "b": 4.796, "c": 17.76}, "sites": [["Cs", "4c", 0.0843, 0.25, 0.1709], ["Pb", "4c", 0.3397, 0.25, 0.938], ["I", "4c", 0.2009, 0.25, 0.7872], ["I", "4c", 0.3367, 0.25, 0.5016], ["I", "4c", 0.4681, 0.25, 0.1145]]}}, "values": {"volume_Å3_per_atom": 45.05, "density_g_per_cm3": 5.31, "formation_energy_eV_per_atom": -1.06, "band_gap_eV": 2.3, "least_direct_gap_eV": 2.33, "magnetic_order": "none"}, "measured": ["Measured at 295 K: a = 10.450 Å, b = 4.796 Å and c = 17.760 Å (Straus et al., Journal of the American Chemical Society, 2019; COD 4127358). The relaxed volume is 1.2% larger. In the measured cell, the relaxed fractional coordinates put every atom within 0.09 Å of its measured place."], "notes_on_the_results": {"notes": ["Relaxed CsPbI₃: space group Pnma, 20 atoms in the primitive cell, 45.05 Å³ per atom, 5.31 g/cm³", "Neighbours: Cs has 9 I at 3.88 to 4.12 Å. Pb has 6 I at 3.13 to 3.42 Å [PbI₆ octahedron, angles 84 to 95°]. I1 has 1 Pb at 3.13 Å and 4 Cs (2 at 3.88 and 2 at 3.89 Å). I2 has 2 Pb at 3.28 Å (95° apart) and 3 Cs (2 at 3.93 and 1 at 4.01 Å). I3 has 3 Pb (2 at 3.32 and 1 at 3.42 Å) and 2 Cs at 3.98 and 4.12 Å.", "Formation energy: −1.060 eV per atom, from bcc Cs (space group Im-3m), fcc Pb (space group Fm-3m) and solid I₂ (space group Cmce).", "Magnetism: no moments survive from a start with parallel spins.", "Band gap (rVV10): 2.30 eV, indirect, from a point near k = (0, 0.16, 0) to a point near k = (0.46, 0, 0). The least direct gap is 2.33 eV, at a point near k = (0.42, 0, 0). Spin–orbit coupling, which is left out, may narrow this gap. In our tests on 186 insulators with lead, pooled over methods from PBE and r²SCAN to hybrids and G₀W₀, it took 0.3 eV off the gap in the median, and up to 1.4. Here k is in the reciprocal axes of the conventional cell."]}, "run_times": {"this_calculation": ["VASP, rVV10 single point (20 atoms, 6 k-points, spin-polarised, light settings): 2.3 min on 32 vCPUs (AMD EPYC).", "The learned potential PET-OMat, finite-difference Hessian to precondition DFT's relaxation, 2 runs (20 atoms): 12 to 13 s each on 4 vCPUs (AMD EPYC).", "VASP, rVV10 relaxation, 2 runs (20 atoms): 4.9 min (6 k-points, 5 steps) and 10 min (30 k-points, 3 steps) on 32 vCPUs (AMD EPYC).", "VASP, rVV10 single point with band energies (20 atoms, 12 k-points, bands at 76 k-points): 8.8 min on 32 vCPUs (AMD EPYC).", "Together these used 14 vCPU-hours."]}}